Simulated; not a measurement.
{"property": "hyperfine couplings of a paramagnetic defect, as ESR and ENDOR would see them", "host": "wurtzite AlN", "formula": "AlN", "defect": "O on a site of N next to O on a site of N", "symbol": "O_N–O_N", "charge": 1, "spin_S": "1/2", "method": "Every coupling is calculated by DFT, and not measured, in the plane-wave PAW program VASP 6.6.1 (a patched build), with the tensors as in Szász, Hornos, Marsman and Gali (Phys. Rev. B 88, 075202). Each is under its method's name: the screened hybrid HSE06; DD-PBE0, an unscreened hybrid with a share of 1/ε∞ = 0.236 of exact exchange (with ε∞ from r²SCAN in our DFT code); the meta-GGA r²SCAN; or the GGA PBEsol. With less exact exchange a trapped carrier tends to spread further. The cell has 160 sites, on r²SCAN's lattice from our DFT code, with the Γ point alone, a cutoff of 400 eV and the PAW files Al_GW, N and O. The starting structure and the spin came from an earlier search over sites, shapes and spins, in r²SCAN and HSE06 in our DFT code. HSE06 relaxed it at that spin, aiming at forces under 0.05 eV/Å. Each method was then made self-consistent at that one structure and spin, from HSE06's orbitals. To show the one k-point's error, which is probably smaller in the hybrids, PBEsol was also run on a 2×2×2 Monkhorst–Pack mesh. The contact term includes VASP's perturbative term for the core's polarisation at N and O, which VASP finds with a GGA's potential in every method. It leaves out the frozen core's polarisation at Al. The calculation is scalar-relativistic, with no spin–orbit coupling, and so has no g shift and no orbital term. It has no vibrations either. Nuclear spins, moments and abundances are from EasySpin's table, after Stone (IAEA INDC(NDS)-0658 and 0650).", "lab_check": "For nuclei other than transition-metal guests' own, the method passed its check against 73 measured couplings of 45 centres: HSE06's median error in a coupling's size was 7%, with 65 within 30%. DD-PBE0's was 7%, r²SCAN's 10% and PBEsol's 19%. HSE06's median error in 16 measured quadrupole couplings' sizes was 8%, and 58 of 71 centres had the point group of their source's model. Signs weren't checked, and many of the measured values were read from abstracts or from others' tables. Another 8 measured centres have no finished calculation.", "known_error": "In tests in HSE06 on a few centres, the largest coupling of the atom with the most spin changed by up to 7% in a cell twice as large (5 centres, in SiC, AlN, Si₃N₄ and HfO₂), by up to 3% with a higher cutoff and finer grids (9 centres), and by under 1% when relaxed further (10). In the first two of those tests, weaker couplings changed by up to 11% and 6%. All of those were at the Γ point. For five more centres in smaller cells of InGaZnO₄, In₂O₃ and ZnO, three of them at a mean-value point, the higher cutoff and finer grids changed none by over 4%. In narrower gaps the spin reaches further, and the errors are larger: for Se⁺ in Si, in PBEsol, 512 sites on a mesh changed the nearest Si's coupling by about 20%, and a weaker one by over a factor of two. Each PAW file was tested on a few small radicals or free ions, against all-electron X2C in PySCF in the same functional, with the coupling's operator by our own code. Each isotope below has VASP's error in a for the worst test with s-like spin, and for the worst with pure p or d spin, whose a comes from polarisation alone, where there was such a test. Those errors are percentages of the all-electron HSE06 value, and a positive one lies on the side away from zero. With p or d spin, much of r²SCAN's and PBEsol's difference from HSE06 in a is this error in the core's treatment, so b and the atoms' spins compare the functionals more fairly. The field gradients weren't tested in that way. Quadrupole couplings of B, Zn, Ga, Ge and In may be somewhat off. Searching 61 defects again, with three times the random moves, found a lower state at 7 of their 183 stable charges (4%).", "definitions": "Couplings are for H = S·A·I, with the state's whole spin S, and include the sign of the isotope's magnetic moment. The isotropic part a is the contact term. The axial part b is half of the dipolar principal value of largest size, so an axial tensor has a + 2b along its axis and a − b across it. At g = 2, 28.0 MHz splits a line by 1 mT. Vzz is the electric field gradient's principal value of largest size, and η is |Vxx − Vyy|/|Vzz|. In the methods other than HSE06, b and Vzz are from the principal values whose axes lie nearest to HSE06's. An atom's spin is the net spin, in electrons, of all the space that is nearer to it than to any other atom, so a vacancy's is shared among its neighbours. The parts by angular momentum are those within its PAW sphere, which misses much of a diffuse orbital and can take in some of a neighbour's. Places are in Å from the defect's middle. They and the axes are in the Cartesian frame of the primitive cell below. A small v is a vacancy.", "notes": ["In the search this charge was never the lowest, at any Fermi level in the gap, so it would be seen only out of equilibrium, as after light or irradiation.", "The quadrupole coupling of Al may be somewhat too small, through its PAW file."], "structure_in_HSE06": {"in_words": "One O lies on a 4-fold site of N, with 4 Al at 1.87 to 2.00 Å. One O lies on a 4-fold site of N, with 4 Al at 1.87 to 1.99 Å. Those two atoms are 3.43 Å apart.", "atoms_as_element_x_y_z_spin": ["O 0.86 -1.48 0.00 0.10", "O -0.86 1.48 0.00 0.10", "Al -2.37 2.33 0.68 0.01", "Al 0.83 -3.22 0.68 0.01", "Al -0.75 1.39 -1.91 0.01", "Al 0.83 -1.35 -1.91 0.01", "Al 2.33 -0.36 0.69 0.11", "Al 0.85 2.20 0.69 0.11", "Al -0.64 -0.36 0.72 0.26"]}, "spin_on_all_atoms_by_element": {"HSE06": {"Al": 0.58, "N": 0.23, "O": 0.19}, "DD-PBE0": {"Al": 0.58, "N": 0.23, "O": 0.19}, "r²SCAN": {"Al": 0.57, "N": 0.24, "O": 0.19}, "PBEsol": {"Al": 0.56, "N": 0.26, "O": 0.18}, "PBEsol on the mesh": {"Al": 0.56, "N": 0.25, "O": 0.19}}, "isotopes": {"¹⁷O": {"I": "5/2", "γ/2π_MHz/T": -5.774, "Q_barn": -0.0256, "natural_abundance_percent": 0.038, "tests_on_radicals": {"with s-like spin": {"all_electron_a_in_HSE06_MHz": -275, "VASP's_error_percent": {"HSE06": 3, "r²SCAN": 15, "PBEsol": 6}}, "with pure p spin": {"all_electron_a_in_HSE06_MHz": -58.8, "VASP's_error_percent": {"HSE06": 5, "r²SCAN": 69, "PBEsol": 19}}, "VASP's_error_in_b_in_HSE06_percent": 2}}, "²⁷Al": {"I": "5/2", "γ/2π_MHz/T": 11.103, "Q_barn": 0.1466, "natural_abundance_percent": 100.0, "tests_on_radicals": {"with s-like spin": {"all_electron_a_in_HSE06_MHz": 640, "VASP's_error_percent": {"HSE06": -1, "r²SCAN": -5, "PBEsol": 0}}, "with pure p spin": {"all_electron_a_in_HSE06_MHz": -118, "VASP's_error_percent": {"HSE06": 4, "r²SCAN": 11, "PBEsol": -4}}, "VASP's_error_in_b_in_HSE06_percent": 0}}, "¹⁴N": {"I": "1", "γ/2π_MHz/T": 3.078, "Q_barn": 0.02044, "natural_abundance_percent": 99.632, "tests_on_radicals": {"with s-like spin": {"all_electron_a_in_HSE06_MHz": 127, "VASP's_error_percent": {"HSE06": 2, "r²SCAN": 13, "PBEsol": 5}}, "with pure p spin": {"all_electron_a_in_HSE06_MHz": 26.2, "VASP's_error_percent": {"HSE06": 6, "r²SCAN": 67, "PBEsol": 22}}, "VASP's_error_in_b_in_HSE06_percent": 3}}}, "about_the_shells": "No symmetry was imposed on the runs. The approximate point group has those of the crystal's operations that keep the nearby atoms within 0.07 Å (0.2 Å in a flexible network, if its bonds match), and the main spins and their couplings within 15%, in HSE06 or on a mesh if one was run. Spins and tensors are averaged over it, since the supercell and its k-point often have less symmetry than the defect. Where they split like nuclei by more than that, the group found is too low. A shell is the nuclei of one element that lie about as far from the defect's middle and whose principal values match within about 5% of the largest, by symmetry or by chance. Its values are their mean, and its place, neighbours and axis are those of one of them. Only the defect's own atoms, those with the most spin and the most strongly coupled are given, and none that lies nearly as close to the defect's image in the next cell. The values are for one frozen structure, whose spin can be gathered on fewer atoms than ESR finds. A real centre that hops or tunnels between like distortions shows their average, and one on another of the host's sites may differ.", "approximate_point_group": "Cs", "shells": [{"nucleus": "¹⁷O", "count": 2, "role": "the defect's own", "place_Å": "0.86 -1.48 0.00", "from_the_nearest_atom_with_the_most_spin_Å": 2.0, "neighbours": "4 Al at 1.87 to 2.00 Å", "spin_on_each_atom": {"HSE06": 0.095, "DD-PBE0": 0.095, "r²SCAN": 0.094, "PBEsol": 0.09, "PBEsol on the mesh": 0.095}, "spin_in_its_sphere_in_HSE06": {"s": 0.018, "p": 0.043}, "isotropic_a_MHz": {"HSE06": -180, "DD-PBE0": -180, "r²SCAN": -178, "PBEsol": -182, "PBEsol on the mesh": -179}, "core's_part_of_a_in_HSE06_MHz": 4.36, "axial_b_MHz": {"HSE06": -9.43, "DD-PBE0": -9.45, "r²SCAN": -9.46, "PBEsol": -8.11, "PBEsol on the mesh": -8.99}, "principal_values_in_HSE06_MHz": [-199, -171, -170], "axis_of_b_in_HSE06": "-0.19 0.92 0.35", "quadrupole_coupling_eQVzz/h_MHz": {"HSE06": -0.64, "DD-PBE0": -0.64, "r²SCAN": -0.6, "PBEsol": -0.47, "PBEsol on the mesh": -0.54}, "η_in_HSE06": 0.56}, {"nucleus": "²⁷Al", "count": 1, "role": "the one with the most spin in HSE06", "place_Å": "-0.64 -0.36 0.72", "neighbours": "2 N at 1.88 to 1.91 Å and 2 O at 1.99 to 2.00 Å", "spin_on_each_atom": {"HSE06": 0.264, "DD-PBE0": 0.263, "r²SCAN": 0.261, "PBEsol": 0.231, "PBEsol on the mesh": 0.247}, "spin_in_its_sphere_in_HSE06": {"s": 0.046, "p": 0.048, "d": 0.011}, "isotropic_a_MHz": {"HSE06": 432, "DD-PBE0": 432, "r²SCAN": 417, "PBEsol": 415, "PBEsol on the mesh": 430}, "axial_b_MHz": {"HSE06": 21.6, "DD-PBE0": 21.5, "r²SCAN": 21.4, "PBEsol": 18.2, "PBEsol on the mesh": 19.8}, "principal_values_in_HSE06_MHz": [475, 412, 409], "axis_of_b_in_HSE06": "0.86 0.50 -0.14", "quadrupole_coupling_eQVzz/h_MHz": {"HSE06": 13.3, "DD-PBE0": 13.2, "r²SCAN": 12.9, "PBEsol": 12.1, "PBEsol on the mesh": 12.4}, "η_in_HSE06": 0.62}, {"nucleus": "²⁷Al", "count": 2, "place_Å": "0.85 2.20 0.69", "from_the_nearest_atom_with_the_most_spin_Å": 2.96, "neighbours": "3 N at 1.88 to 1.91 Å and 1 O at 1.98 Å", "spin_on_each_atom": {"HSE06": 0.108, "DD-PBE0": 0.108, "r²SCAN": 0.107, "PBEsol": 0.096, "PBEsol on the mesh": 0.103}, "spin_in_its_sphere_in_HSE06": {"s": 0.004, "p": 0.013, "d": 0.009}, "isotropic_a_MHz": {"HSE06": 32.1, "DD-PBE0": 32.6, "r²SCAN": 33.5, "PBEsol": 41.8, "PBEsol on the mesh": 38.3}, "axial_b_MHz": {"HSE06": 7.71, "DD-PBE0": 7.71, "r²SCAN": 7.72, "PBEsol": 6.77, "PBEsol on the mesh": 7.51}, "principal_values_in_HSE06_MHz": [47.5, 24.6, 24.1], "axis_of_b_in_HSE06": "0.35 0.93 -0.07", "quadrupole_coupling_eQVzz/h_MHz": {"HSE06": 10.7, "DD-PBE0": 10.7, "r²SCAN": 10.4, "PBEsol": 10.3, "PBEsol on the mesh": 10.2}, "η_in_HSE06": 0.23}, {"nucleus": "²⁷Al", "count": 1, "place_Å": "3.95 2.28 0.68", "from_the_nearest_atom_with_the_most_spin_Å": 5.3, "neighbours": "4 N at 1.88 to 1.90 Å", "spin_on_each_atom": {"HSE06": 0.013, "DD-PBE0": 0.013, "r²SCAN": 0.014, "PBEsol": 0.014, "PBEsol on the mesh": 0.013}, "spin_in_its_sphere_in_HSE06": {"s": 0.004, "p": 0.004, "d": 0.001}, "isotropic_a_MHz": {"HSE06": 41.5, "DD-PBE0": 41.9, "r²SCAN": 43.4, "PBEsol": 48.0, "PBEsol on the mesh": 40.5}, "axial_b_MHz": {"HSE06": 2.06, "DD-PBE0": 2.07, "r²SCAN": 2.13, "PBEsol": 1.86, "PBEsol on the mesh": 2.09}, "principal_values_in_HSE06_MHz": [45.7, 39.6, 39.4], "axis_of_b_in_HSE06": "0.67 0.39 0.63", "quadrupole_coupling_eQVzz/h_MHz": {"HSE06": -1.6, "DD-PBE0": -1.6, "r²SCAN": -1.59, "PBEsol": -1.7, "PBEsol on the mesh": -1.59}, "η_in_HSE06": 0.84}, {"nucleus": "¹⁴N", "count": 1, "place_Å": "2.42 1.40 0.05", "from_the_nearest_atom_with_the_most_spin_Å": 3.59, "neighbours": "4 Al at 1.88 Å", "spin_on_each_atom": {"HSE06": 0.075, "DD-PBE0": 0.075, "r²SCAN": 0.077, "PBEsol": 0.07, "PBEsol on the mesh": 0.075}, "spin_in_its_sphere_in_HSE06": {"s": 0.012, "p": 0.038}, "isotropic_a_MHz": {"HSE06": 37.4, "DD-PBE0": 37.5, "r²SCAN": 39.8, "PBEsol": 35.8, "PBEsol on the mesh": 33.5}, "core's_part_of_a_in_HSE06_MHz": -2.28, "axial_b_MHz": {"HSE06": 3.02, "DD-PBE0": 3.03, "r²SCAN": 3.19, "PBEsol": 2.7, "PBEsol on the mesh": 3.08}, "principal_values_in_HSE06_MHz": [43.5, 34.5, 34.3], "axis_of_b_in_HSE06": "0.84 0.49 -0.23", "quadrupole_coupling_eQVzz/h_MHz": {"HSE06": 0.14, "DD-PBE0": 0.14, "r²SCAN": 0.17, "PBEsol": 0.17, "PBEsol on the mesh": 0.12}, "η_in_HSE06": 0.4}, {"nucleus": "¹⁴N", "count": 1, "place_Å": "-0.74 -0.43 2.59", "from_the_nearest_atom_with_the_most_spin_Å": 1.88, "neighbours": "4 Al at 1.88 to 1.89 Å", "spin_on_each_atom": {"HSE06": 0.05, "DD-PBE0": 0.05, "r²SCAN": 0.051, "PBEsol": 0.047, "PBEsol on the mesh": 0.05}, "spin_in_its_sphere_in_HSE06": {"s": 0.009, "p": 0.023}, "isotropic_a_MHz": {"HSE06": 27.2, "DD-PBE0": 27.2, "r²SCAN": 28.5, "PBEsol": 28.1, "PBEsol on the mesh": 25.1}, "core's_part_of_a_in_HSE06_MHz": -1.25, "axial_b_MHz": {"HSE06": 1.89, "DD-PBE0": 1.89, "r²SCAN": 1.95, "PBEsol": 1.68, "PBEsol on the mesh": 1.9}, "principal_values_in_HSE06_MHz": [31.0, 25.5, 25.2], "axis_of_b_in_HSE06": "-0.48 -0.28 0.83", "quadrupole_coupling_eQVzz/h_MHz": {"HSE06": -0.38, "DD-PBE0": -0.38, "r²SCAN": -0.39, "PBEsol": -0.4, "PBEsol on the mesh": -0.35}, "η_in_HSE06": 0.23}, {"nucleus": "²⁷Al", "count": 2, "place_Å": "-2.37 2.33 0.68", "from_the_nearest_atom_with_the_most_spin_Å": 3.21, "neighbours": "3 N at 1.85 to 1.88 Å and 1 O at 1.87 Å", "spin_on_each_atom": {"HSE06": 0.01, "DD-PBE0": 0.01, "r²SCAN": 0.01, "PBEsol": 0.012, "PBEsol on the mesh": 0.011}, "spin_in_its_sphere_in_HSE06": {"s": 0.003, "p": 0.004, "d": 0.001}, "isotropic_a_MHz": {"HSE06": 26.5, "DD-PBE0": 26.6, "r²SCAN": 27.5, "PBEsol": 34.5, "PBEsol on the mesh": 28.4}, "axial_b_MHz": {"HSE06": 1.77, "DD-PBE0": 1.78, "r²SCAN": 1.73, "PBEsol": 1.8, "PBEsol on the mesh": 1.92}, "principal_values_in_HSE06_MHz": [30.0, 24.9, 24.5], "axis_of_b_in_HSE06": "0.75 -0.37 -0.55", "quadrupole_coupling_eQVzz/h_MHz": {"HSE06": 10.5, "DD-PBE0": 10.5, "r²SCAN": 10.2, "PBEsol": 10.2, "PBEsol on the mesh": 9.98}, "η_in_HSE06": 0.39}, {"nucleus": "²⁷Al", "count": 1, "place_Å": "-2.30 -1.32 3.18", "from_the_nearest_atom_with_the_most_spin_Å": 3.12, "neighbours": "4 N at 1.88 to 1.90 Å", "spin_on_each_atom": {"HSE06": 0.01, "DD-PBE0": 0.01, "r²SCAN": 0.01, "PBEsol": 0.011, "PBEsol on the mesh": 0.01}, "spin_in_its_sphere_in_HSE06": {"s": 0.003, "p": 0.003, "d": 0.001}, "isotropic_a_MHz": {"HSE06": 25.2, "DD-PBE0": 25.4, "r²SCAN": 27.4, "PBEsol": 28.0, "PBEsol on the mesh": 21.9}, "axial_b_MHz": {"HSE06": 1.51, "DD-PBE0": 1.51, "r²SCAN": 1.57, "PBEsol": 1.37, "PBEsol on the mesh": 1.55}, "principal_values_in_HSE06_MHz": [28.2, 23.7, 23.7], "axis_of_b_in_HSE06": "0.87 0.50 -0.01", "quadrupole_coupling_eQVzz/h_MHz": {"HSE06": 1.54, "DD-PBE0": 1.54, "r²SCAN": 1.52, "PBEsol": 1.47, "PBEsol on the mesh": 1.47}, "η_in_HSE06": 0.31}], "agreement_between_methods": {"about": "Each is against HSE06. The overlap is 1 − Σ|s − s′|/Σ(|s| + |s′|) over all atoms, and is 1 where their spins are the same. The counts and the mean are over the shells above that have a principal value of 5 MHz or more in HSE06, and the mean is of the changes' sizes, in the principal value whose axis lies nearest to that of HSE06's largest. DD-PBE0 has nearly HSE06's share of exact exchange in this host, so their agreement is little test.", "DD-PBE0": {"overlap_of_the_atoms'_spins": 1.0, "shells_with_the_same_sign_of_a": "8 of 8", "same_strongest_shell": true, "mean_change_in_the_largest_principal_value_percent": 0}, "r²SCAN": {"overlap_of_the_atoms'_spins": 0.98, "shells_with_the_same_sign_of_a": "8 of 8", "same_strongest_shell": true, "mean_change_in_the_largest_principal_value_percent": 4}, "PBEsol": {"overlap_of_the_atoms'_spins": 0.92, "shells_with_the_same_sign_of_a": "8 of 8", "same_strongest_shell": true, "mean_change_in_the_largest_principal_value_percent": 10}}, "host_crystal": {"space_group": "P6_3mc", "primitive_cell_Å": ["3.1071 0.0000 0.0000", "-1.5536 2.6908 0.0000", "0.0000 0.0000 4.9789"], "supercell_matrix": [[-4, 0, 0], [1, -2, 2], [2, 5, 0]], "nearest_image_Å": 12.4}, "run_times": ["a rough start in PBEsol or PBEsol+U, an HSE06 relaxation, and the couplings in HSE06 and then in the three other methods, and in PBEsol on a mesh, in VASP (160 atoms): 2,902 s on 16 vCPUs (Intel Xeon)."]}